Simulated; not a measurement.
{"material": "amorphous SiO₂/largely crystalline HfO₂ with an oxide layer of 75% La and 25% Al", "family": "dipole layers between amorphous silica and largely crystalline hafnia", "design": {"dopant": "La", "codopant": "Al", "share": 25}, "added_cations_1e14_per_cm2": {"Al": 1.81, "La": 5.44}, "method": "Learned potentials made this structure. NEP89 quenched the two films, and PET-MAD relaxed them, and then, with every mass set to 25 u, melted the middle of the stack at 5000 K, held it at 3200 K for 4.5 ps, cooled it to 1400 K in 9 ps and then to 100 K, and relaxed it. r²SCAN at 500 eV (PAW, Γ point, dipole correction) then relaxed it for up to 12 steps, towards 0.12 eV/Å. Atoms tagged 0 stayed where the potentials put them, and those tagged 2 moved as one body. The undoped stacks' and crystalline oxides' values were calculated beforehand in the DFT code, with the same PAW files. A threshold shift is the vacuum step of a blank, which is the same stack with a layer of HfO₂, less this stack's.", "check_against_measurements": "This method missed its check: for six elements, differences between mean shifts were 0.32 V off, where 0.25 was allowed and predicting no change gives 0.44. That supports a large change's direction, and not its size. The other quantities are unchecked. Measured with Al alone, in other stacks: +40 mV for each 10¹⁴/cm² (Suarez-Segovia et al., IEEE Electron Device Letters), and +0.12 V for 0.56 nm of its oxide (Zheng et al., IEEE Transactions on Electron Devices, 2022).", "limits": "There is no silicon channel, gate metal or fixed charge, and the layer was put at the interface by hand. The potentials have no explicit long-range electrostatics. PET-MAD's energies favour large dipoles more than r²SCAN's do, so it probably exaggerates differences between layers. The slab's free faces can set its gap. The melt's height is fixed by an assumed volume for each oxide, which the added thickness mostly repeats.", "note": "This is one small glass. Its step scatters from glass to glass by 0.6 to 1.2 V, depending on the layer, so only the mean of many is a prediction. A state's shares are as the DFT code divides it among the atoms, and another division would give other shares.", "zero_of_the_shifts": "The blank only adds HfO₂ to HfO₂, which should shift nothing, yet its vacuum step lies 0.26 ± 0.05 V from that of the stack with no layer, for an unknown cause. So the zero of these shifts is unsure by about that much, and those from the blank were mostly more negative than the measured ones.", "threshold_shift_of_all_cells_V": {"mean": -0.486, "standard_error": 0.073, "cells": 128, "mean_from_the_stack_with_no_layer": -0.221}, "r2SCAN": {"vacuum_step_hafnia_less_silica_eV": -0.783, "slab_gap_eV": 4.099, "highest_filled_state_shares": {"Si": 0.0, "O": 0.94, "Hf": 0.02, "La": 0.04, "Al": 0.0}, "lowest_empty_state_shares": {"Si": 0.0, "O": 0.44, "Hf": 0.55, "La": 0.0, "Al": 0.0}, "threshold_shift_V": -0.757, "largest_force_left_eV_per_angstrom": 0.101, "dopants": {"Al": {"effective_coordination_number": 3.92, "oxygen_bond_angstrom": 1.774, "share_of_its_oxygens_on_Si": 0.25, "share_of_its_oxygens_on_Hf": 0.88}, "La": {"effective_coordination_number": 5.32, "oxygen_bond_angstrom": 2.445, "share_of_its_oxygens_on_Si": 0.56, "share_of_its_oxygens_on_Hf": 0.52}}, "Si_O_Si_bridges": 41, "oxygens_on_one_Si": 14, "O_O_bonds": 0}, "structure_from_the_learned_potentials": {"cell_angstrom": [10.5, 10.5, 30.0], "elements": "Si O Si O O O O Si Si Si O Si Si O O O O O Si O O O Si Si O O Si O O Si Si O Si O O O O O Si O O Si O O O O O Si Si O O O O Si Si O O O O O O Si Si O O O O Si O Si O O O Hf Hf O Hf Hf O Hf Hf O O O O O O O O O Hf Hf Hf O O O O O O O Hf Hf Hf Hf O O O O Hf O O O Hf O O Hf O O O O O Hf O O O O O Hf O O O O Hf O Hf Hf Hf Hf O O O O O Hf O O La O O O La La O O Al Al La O La O O O La O", "tags": "11111001000011011001110101010110000100111000010100101100000111001011101122211121121121111122211112121112121211111212221211212212111211111211122111111111111111111111", "positions_angstrom": [[6.338, 6.232, 9.847], [9.184, 7.013, 18.332], [10.156, 3.612, 9.879], [2.207, 1.952, 15.884], [8.579, 8.988, 12.248], [4.228, 0.771, 6.198], [3.615, 0.023, 8.552], [0.459, 6.321, 10.278], [8.544, 1.323, 6.314], [1.654, 8.799, 6.818], [7.317, 7.693, 6.295], [6.32, 3.353, 6.35], [4.368, 9.429, 14.985], [7.142, 0.108, 9.93], [10.498, 6.438, 8.739], [4.486, 8.996, 16.582], [10.326, 4.921, 10.832], [3.289, 8.769, 6.649], [4.272, 9.977, 7.167], [7.266, 7.098, 10.901], [0.244, 0.327, 12.394], [8.973, 9.49, 18.761], [1.027, 1.058, 6.029], [6.978, 3.322, 9.226], [3.034, 5.487, 8.215], [1.885, 2.414, 12.468], [7.544, 6.204, 6.938], [10.096, 7.37, 11.152], [8.376, 9.32, 8.178], [3.666, 1.862, 15.155], [6.775, 0.994, 11.245], [3.107, 3.1, 7.324], [0.102, 6.146, 7.159], [7.594, 2.522, 5.765], [7.888, 10.376, 5.898], [8.166, 0.936, 12.162], [9.104, 5.886, 6.631], [1.35, 9.315, 8.36], [1.041, 1.504, 11.499], [9.667, 10.368, 10.17], [2.056, 6.56, 10.421], [2.081, 4.222, 7.859], [1.308, 1.248, 7.635], [0.946, 4.78, 6.852], [2.177, 1.953, 5.251], [8.62, 3.632, 9.18], [8.712, 1.345, 7.958], [8.655, 7.387, 11.857], [7.343, 9.203, 6.898], [6.665, 4.953, 6.357], [5.55, 0.837, 12.21], [1.139, 9.95, 5.771], [8.196, 6.612, 13.163], [3.382, 5.764, 9.824], [8.544, 0.18, 9.082], [5.803, 9.532, 7.29], [6.145, 2.661, 7.828], [0.892, 7.412, 6.51], [7.179, 6.339, 8.516], [5.164, 1.894, 15.795], [1.037, 3.64, 9.004], [9.34, 10.355, 11.775], [2.012, 0.276, 8.746], [4.918, 3.121, 5.513], [6.266, 4.624, 9.933], [10.025, 1.533, 5.669], [1.834, 0.802, 10.251], [8.904, 8.403, 17.443], [4.777, 6.718, 9.945], [3.613, 2.255, 6.024], [3.557, 4.388, 10.568], [10.084, 8.47, 16.39], [2.03, 9.548, 22.9], [9.036, 7.876, 24.03], [0.297, 5.44, 22.422], [2.044, 0.255, 19.196], [9.01, 2.451, 21.8], [9.048, 2.469, 17.324], [9.045, 4.45, 22.928], [2.14, 1.967, 17.926], [5.535, 7.818, 20.268], [7.286, 6.631, 24.158], [5.59, 9.59, 19.126], [7.24, 1.021, 21.647], [5.534, 1.484, 23.605], [2.204, 8.179, 18.233], [7.372, 8.769, 20.622], [5.365, 7.03, 18.382], [3.778, 8.056, 14.254], [3.966, 0.982, 17.816], [3.777, 0.148, 23.437], [7.278, 0.148, 23.449], [5.533, 7.884, 24.024], [3.765, 1.176, 21.663], [0.184, 3.582, 21.337], [4.903, 5.666, 13.036], [3.576, 0.29, 14.599], [3.788, 9.07, 24.74], [1.889, 5.628, 14.49], [9.036, 1.48, 23.621], [0.094, 0.136, 19.624], [4.016, 5.326, 18.439], [3.625, 9.629, 18.507], [3.796, 5.443, 22.421], [1.925, 5.646, 18.808], [2.035, 1.484, 23.603], [3.88, 6.134, 20.408], [2.025, 6.977, 22.224], [5.594, 2.468, 17.773], [3.822, 3.625, 21.337], [0.591, 3.621, 17.421], [3.643, 8.644, 20.368], [2.136, 2.555, 21.804], [5.547, 4.457, 22.917], [7.41, 8.44, 16.89], [0.275, 0.146, 23.448], [5.527, 6.976, 22.218], [3.786, 6.629, 24.161], [3.704, 3.452, 17.804], [0.282, 9.066, 24.749], [6.771, 3.254, 13.596], [7.204, 0.258, 19.605], [7.276, 9.069, 24.749], [5.827, 1.819, 19.746], [2.046, 4.454, 22.919], [0.287, 6.625, 24.167], [7.328, 3.615, 21.17], [7.301, 5.44, 22.42], [0.144, 6.064, 20.48], [8.926, 4.023, 18.894], [7.415, 1.13, 17.749], [5.535, 9.549, 22.888], [3.787, 5.987, 14.684], [0.337, 8.683, 20.385], [0.456, 4.311, 19.304], [9.043, 7.669, 20.248], [5.449, 2.459, 21.73], [2.032, 7.88, 24.029], [0.379, 1.005, 21.572], [7.369, 6.114, 20.408], [0.103, 1.16, 17.869], [9.039, 6.973, 22.222], [9.03, 9.544, 22.903], [1.998, 7.388, 20.067], [5.868, 6.642, 15.396], [6.614, 2.418, 10.503], [5.944, 7.719, 13.062], [7.213, 3.39, 16.729], [9.287, 2.266, 15.379], [10.259, 2.332, 10.838], [7.155, 1.34, 14.588], [4.677, 3.32, 12.217], [1.795, 2.852, 19.731], [9.866, 5.139, 15.41], [5.832, 7.74, 16.798], [7.387, 4.543, 19.564], [0.866, 6.559, 16.487], [3.509, 6.018, 16.651], [0.857, 3.476, 14.551], [8.997, 1.438, 19.964], [3.624, 3.274, 14.315], [5.858, 4.345, 18.773], [7.672, 4.935, 14.945], [5.904, 9.55, 14.466]]}, "structure_after_r2SCAN": {"cell_angstrom": [10.5, 10.5, 30.0], "elements": "Si O Si O O O O Si Si Si O Si Si O O O O O Si O O O Si Si O O Si O O Si Si O Si O O O O O Si O O Si O O O O O Si Si O O O O Si Si O O O O O O Si Si O O O O Si O Si O O O Hf Hf O Hf Hf O Hf Hf O O O O O O O O O Hf Hf Hf O O O O O O O Hf Hf Hf Hf O O O O Hf O O O Hf O O Hf O O O O O Hf O O O O O Hf O O O O Hf O Hf Hf Hf Hf O O O O O Hf O O La O O O La La O O Al Al La O La O O O La O", "tags": "11111001000011011001110101010110000100111000010100101100000111001011101122211121121121111122211112121112121211111212221211212212111211111211122111111111111111111111", "positions_angstrom": [[6.297, 6.228, 9.827], [8.925, 6.735, 18.442], [10.118, 3.588, 9.818], [1.985, 1.705, 15.993], [8.538, 8.944, 12.296], [4.228, 0.771, 6.198], [3.615, 0.023, 8.552], [0.403, 6.287, 10.295], [8.544, 1.323, 6.314], [1.654, 8.799, 6.818], [7.317, 7.693, 6.295], [6.32, 3.353, 6.35], [4.161, 9.202, 15.055], [7.124, 0.146, 9.902], [10.498, 6.438, 8.739], [4.281, 8.759, 16.65], [10.286, 4.866, 10.803], [3.289, 8.769, 6.649], [4.272, 9.977, 7.167], [7.186, 7.08, 10.923], [0.181, 0.318, 12.39], [8.735, 9.214, 18.87], [1.027, 1.058, 6.029], [6.953, 3.325, 9.231], [3.034, 5.487, 8.215], [1.731, 2.447, 12.408], [7.544, 6.204, 6.938], [10.004, 7.283, 11.202], [8.376, 9.32, 8.178], [3.437, 1.592, 15.248], [6.742, 0.998, 11.236], [3.107, 3.1, 7.324], [0.102, 6.146, 7.159], [7.594, 2.522, 5.765], [7.888, 10.376, 5.898], [8.111, 0.898, 12.178], [9.104, 5.886, 6.631], [1.35, 9.315, 8.36], [0.939, 1.482, 11.451], [9.621, 10.29, 10.193], [2.006, 6.513, 10.447], [2.081, 4.222, 7.859], [1.308, 1.248, 7.635], [0.946, 4.78, 6.852], [2.177, 1.953, 5.251], [8.586, 3.65, 9.128], [8.712, 1.345, 7.958], [8.558, 7.343, 11.911], [7.343, 9.203, 6.898], [6.665, 4.953, 6.357], [5.492, 0.779, 12.163], [1.139, 9.95, 5.771], [8.042, 6.552, 13.194], [3.344, 5.739, 9.836], [8.544, 0.18, 9.082], [5.803, 9.532, 7.29], [6.145, 2.661, 7.828], [0.892, 7.412, 6.51], [7.179, 6.339, 8.516], [4.931, 1.601, 15.897], [1.025, 3.625, 8.982], [9.276, 10.306, 11.795], [2.012, 0.276, 8.746], [4.918, 3.121, 5.513], [6.22, 4.626, 9.886], [10.025, 1.533, 5.669], [1.806, 0.781, 10.254], [8.656, 8.132, 17.564], [4.732, 6.705, 9.963], [3.613, 2.255, 6.024], [3.534, 4.35, 10.544], [9.821, 8.177, 16.487], [1.762, 9.239, 23.02], [8.768, 7.568, 24.15], [0.029, 5.131, 22.541], [1.789, -0.049, 19.271], [8.748, 2.146, 21.927], [8.831, 2.242, 17.361], [8.777, 4.142, 23.047], [1.903, 1.682, 18.037], [5.279, 7.531, 20.391], [7.019, 6.323, 24.278], [5.333, 9.315, 19.263], [6.949, 0.716, 21.773], [5.266, 1.176, 23.724], [1.974, 7.88, 18.344], [7.128, 8.474, 20.74], [5.118, 6.767, 18.49], [3.544, 7.852, 14.316], [3.723, 0.702, 17.916], [3.509, -0.16, 23.557], [7.01, -0.16, 23.568], [5.265, 7.576, 24.143], [3.497, 0.864, 21.782], [-0.08, 3.276, 21.464], [4.693, 5.472, 13.156], [3.323, 0.035, 14.68], [3.52, 8.762, 24.86], [1.671, 5.39, 14.62], [8.769, 1.172, 23.74], [-0.154, -0.148, 19.736], [3.772, 5.046, 18.541], [3.386, 9.348, 18.609], [3.529, 5.135, 22.54], [1.672, 5.347, 18.927], [1.768, 1.176, 23.722], [3.644, 5.826, 20.518], [1.757, 6.669, 22.343], [5.376, 2.189, 17.859], [3.551, 3.315, 21.462], [0.342, 3.358, 17.523], [3.38, 8.351, 20.482], [1.866, 2.246, 21.932], [5.279, 4.148, 23.037], [7.158, 8.205, 17.028], [0.008, -0.162, 23.567], [5.259, 6.668, 22.337], [3.518, 6.321, 24.28], [3.463, 3.171, 17.932], [0.014, 8.758, 24.868], [6.543, 3.099, 13.655], [6.948, -0.012, 19.73], [7.008, 8.761, 24.868], [5.558, 1.539, 19.852], [1.778, 4.146, 23.038], [0.019, 6.317, 24.287], [7.065, 3.314, 21.277], [7.034, 5.132, 22.54], [-0.126, 5.753, 20.597], [8.666, 3.717, 19.002], [7.198, 0.916, 17.902], [5.267, 9.241, 23.008], [3.559, 5.837, 14.79], [0.086, 8.388, 20.498], [0.206, 4.008, 19.422], [8.789, 7.37, 20.375], [5.174, 2.145, 21.846], [1.764, 7.571, 24.148], [0.142, 0.698, 21.699], [7.116, 5.807, 20.525], [-0.168, 0.915, 18.008], [8.771, 6.665, 22.342], [8.762, 9.235, 23.022], [1.747, 7.104, 20.178], [5.636, 6.436, 15.494], [6.625, 2.449, 10.541], [5.746, 7.498, 13.082], [6.993, 3.097, 16.704], [9.108, 1.94, 15.431], [10.168, 2.26, 10.715], [6.938, 1.169, 14.627], [4.449, 3.168, 12.277], [1.528, 2.543, 19.849], [9.606, 4.828, 15.504], [5.594, 7.492, 16.921], [7.138, 4.24, 19.685], [0.608, 6.271, 16.614], [3.297, 5.751, 16.753], [0.653, 3.226, 14.616], [8.741, 1.113, 20.139], [3.407, 2.959, 14.368], [5.65, 4.067, 18.816], [7.42, 4.759, 14.987], [5.671, 9.348, 14.471]]}, "run_times": ["melt and quench of 2 cells with the learned potential PET-MAD, 64 runs (164 atoms): 2,437 to 4,564 s each on 4 vCPUs (AMD EPYC, Intel Xeon).", "r²SCAN relaxation, 128 runs (164 atoms): 139 to 1,220 s each on 16 vCPUs (AMD EPYC, Intel Xeon).", "HSE06 single point, 4 runs (164 atoms): 522 to 1,167 s each on 16 vCPUs (AMD EPYC, Intel Xeon)."]}